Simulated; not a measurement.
{"material": "amorphous SiO₂/largely crystalline HfO₂ with an oxide layer of 50% Eu and 50% Nb", "family": "dipole layers between amorphous silica and largely crystalline hafnia", "design": {"dopant": "Eu", "codopant": "Nb", "share": 50}, "added_cations_1e14_per_cm2": {"Eu": 3.63, "Nb": 3.63}, "method": "Learned potentials made this structure. NEP89 quenched the two films, and PET-MAD relaxed them, and then, with every mass set to 25 u, melted the middle of the stack at 5000 K, held it at 3200 K for 4.5 ps, cooled it to 1400 K in 9 ps and then to 100 K, and relaxed it. r²SCAN in VASP at 420 eV (PAW, Γ point, dipole correction) then relaxed it for up to 12 steps, towards 0.12 eV/Å. Atoms tagged 0 stayed where the potentials put them, and those tagged 2 moved as one body. A threshold shift is the vacuum step of a blank, which is the same stack with a layer of HfO₂, less this stack's. The learned potential is poor for open 4f shells, so it melted Y in place of Eu, and only the DFT relaxation tells the two apart. There Eu is trivalent, with its 4f electrons held in the core, so their levels are left out of the gap. Our DFT code has no PAW file of Eu, Gd or Yb with 4f in the core, so VASP calculated these cells. The undoped ones are our DFT code's.", "check_against_measurements": "This method missed its check: for six elements, differences between mean shifts were 0.32 V off, where 0.25 was allowed and predicting no change gives 0.44. That supports a large change's direction, and not its size. The other quantities are unchecked. No measured shift was compared for Eu. No measured shift was compared for Nb.", "limits": "There is no silicon channel, gate metal or fixed charge, and the layer was put at the interface by hand. The potentials have no explicit long-range electrostatics. PET-MAD's energies favour large dipoles more than r²SCAN's do, so it probably exaggerates differences between layers. The slab's free faces can set its gap. The melt's height is fixed by an assumed volume for each oxide, which the added thickness mostly repeats.", "note": "This is one small glass. Its step scatters from glass to glass by 0.6 to 1.2 V, depending on the layer, so only the mean of many is a prediction. A state's shares are of its weight inside VASP's PAW spheres, and another division would give other shares.", "zero_of_the_shifts": "The blank only adds HfO₂ to HfO₂, which should shift nothing, yet its vacuum step lies 0.26 ± 0.05 V from that of the stack with no layer, for an unknown cause. So the zero of these shifts is unsure by about that much, and those from the blank were mostly more negative than the measured ones. This layer's mean shift is negative from the blank and positive from the stack with no layer, so the calculation doesn't show which way it moves a threshold.", "threshold_shift_of_all_cells_V": {"mean": -0.213, "standard_error": 0.067, "cells": 127, "mean_from_the_stack_with_no_layer": 0.052}, "r2SCAN": {"vacuum_step_hafnia_less_silica_eV": -1.337, "slab_gap_eV": 3.212, "highest_filled_state_shares": {"O": 0.94, "Si": 0.0, "Hf": 0.04, "Eu": 0.01, "Nb": 0.01}, "lowest_empty_state_shares": {"O": 0.13, "Si": 0.0, "Hf": 0.06, "Eu": 0.01, "Nb": 0.8}, "threshold_shift_V": -0.492, "largest_force_left_eV_per_angstrom": 0.097, "dopants": {"Eu": {"effective_coordination_number": 4.24, "oxygen_bond_angstrom": 2.273, "share_of_its_oxygens_on_Si": 0.67, "share_of_its_oxygens_on_Hf": 0.17}, "Nb": {"effective_coordination_number": 5.03, "oxygen_bond_angstrom": 1.977, "share_of_its_oxygens_on_Si": 0.21, "share_of_its_oxygens_on_Hf": 0.58}}, "Si_O_Si_bridges": 40, "oxygens_on_one_Si": 16, "O_O_bonds": 0}, "structure_from_the_learned_potentials": {"cell_angstrom": [10.5, 10.5, 29.0], "elements": "O O Si O O Si O O O O Si Si O Si O O Si Si Si O Si O O O Si Si O O O O Si Si O O O O Si O O O O O Si O Si Si O Si O O O O Si O O O O O O O O Si O Si Si Si O O Si O O O O O Hf O O O O O O Hf Hf Hf Hf O Hf Hf O O O O O O O Hf O Hf O O O O O O Hf O Hf Hf O O Hf O Hf O O O O O Hf Hf Hf O O Hf O O O Hf O O O Hf Hf O O Hf O O O O Hf Hf O O O O O O Eu O O O O Nb Nb Eu O O O Eu O O O Nb Nb O Eu O", "tags": "100111001101111001110010100101000110100000010100001100010110011111110101211221212111122111112222212112211222112221221111111122221112212212112222111111111111111111111111", "positions_angstrom": [[0.495, 4.323, 13.903], [4.109, 6.675, 7.164], [1.584, 4.051, 7.688], [6.553, 9.783, 11.879], [8.055, 6.774, 9.553], [2.758, 3.55, 10.402], [2.352, 7.379, 5.411], [8.678, 5.124, 7.305], [4.786, 0.133, 10.024], [8.997, 3.512, 9.426], [1.629, 8.667, 6.132], [5.11, 7.251, 15.547], [8.74, 8.174, 11.588], [1.692, 8.46, 9.394], [4.768, 3.024, 16.276], [1.655, 8.47, 7.758], [7.398, 9.168, 8.221], [10.191, 5.636, 14.619], [8.06, 9.617, 11.246], [4.006, 9.428, 12.327], [3.836, 0.393, 5.989], [2.869, 3.189, 7.22], [0.622, 6.945, 14.549], [0.127, 3.354, 7.523], [1.926, 3.791, 13.352], [7.943, 5.652, 5.941], [7.91, 9.407, 5.121], [0.14, 7.949, 9.809], [6.96, 10.434, 7.3], [2.669, 7.594, 10.335], [5.672, 6.67, 7.584], [6.789, 10.482, 5.68], [5.194, 10.15, 5.439], [2.221, 10.059, 9.51], [9.706, 5.632, 11.004], [5.534, 3.272, 6.346], [9.373, 7.162, 10.472], [0.074, 8.82, 5.644], [6.182, 8.06, 8.28], [6.534, 6.389, 6.253], [7.602, 4.289, 5.068], [2.514, 9.981, 5.737], [3.943, 3.288, 5.99], [2.966, 2.006, 9.868], [9.007, 8.393, 5.846], [7.206, 5.6, 14.312], [3.984, 0.674, 7.595], [2.973, 6.073, 6.158], [8.116, 2.613, 6.971], [3.692, 1.853, 5.235], [1.725, 3.732, 11.707], [1.91, 4.323, 9.265], [9.042, 3.619, 7.819], [3.614, 4.779, 5.336], [7.008, 1.477, 5.035], [5.666, 6.866, 10.849], [8.846, 6.849, 5.294], [4.143, 4.156, 10.976], [8.794, 3.239, 12.035], [8.65, 8.45, 7.445], [5.913, 5.393, 8.552], [3.442, 0.582, 9.17], [8.926, 0.331, 11.747], [8.776, 4.286, 10.844], [5.114, 10.41, 11.597], [6.638, 6.023, 9.923], [3.915, 7.338, 14.406], [7.148, 4.661, 10.724], [7.038, 2.917, 5.805], [7.836, 9.709, 9.642], [1.665, 5.462, 6.909], [10.37, 1.097, 14.448], [0.483, 5.872, 23.958], [2.16, 2.17, 13.497], [0.1, 2.352, 18.815], [8.123, 7.614, 21.95], [5.403, 0.618, 22.145], [9.841, 5.206, 16.173], [8.168, 2.362, 23.904], [1.498, 9.428, 19.908], [0.478, 2.372, 23.964], [2.554, 7.652, 19.837], [0.465, 5.813, 17.892], [7.853, 4.182, 19.91], [8.213, 3.434, 16.748], [0.476, 9.375, 23.965], [6.875, 4.113, 23.531], [8.042, 7.523, 19.772], [9.216, 9.244, 20.307], [4.046, 5.783, 20.274], [9.461, 7.532, 18.322], [6.609, 4.35, 18.118], [8.123, 4.111, 21.946], [8.167, 9.358, 23.91], [5.402, 4.118, 22.141], [1.625, 7.624, 23.536], [0.153, 0.62, 22.148], [7.945, 0.682, 19.876], [2.873, 7.629, 21.949], [2.135, 2.7, 16.03], [6.814, 9.622, 19.395], [8.123, 0.61, 21.952], [5.402, 7.621, 22.143], [4.047, 2.41, 20.148], [2.825, 0.696, 19.746], [0.15, 7.623, 22.149], [4.287, 2.369, 22.43], [6.874, 7.614, 23.534], [1.52, 0.926, 18.122], [1.539, 2.323, 20.255], [1.623, 0.623, 23.539], [8.172, 5.858, 23.905], [9.538, 2.367, 22.433], [6.612, 5.836, 20.122], [5.726, 2.366, 23.958], [2.919, 9.374, 23.909], [9.436, 0.569, 18.581], [9.249, 2.427, 20.368], [2.621, 4.106, 19.856], [0.029, 9.298, 18.515], [5.179, 9.166, 18.335], [0.402, 9.758, 16.488], [9.214, 4.072, 18.409], [5.369, 2.479, 18.206], [2.874, 4.121, 21.945], [2.924, 5.873, 23.9], [2.921, 2.376, 23.907], [9.54, 5.867, 22.432], [9.132, 5.856, 20.34], [6.502, 7.4, 18.284], [1.432, 7.765, 17.93], [9.536, 9.37, 22.436], [6.872, 0.613, 23.536], [4.033, 9.391, 20.2], [5.73, 5.867, 23.955], [4.291, 5.87, 22.427], [7.109, 1.905, 17.31], [0.152, 4.118, 22.147], [1.253, 3.958, 18.335], [6.738, 2.34, 19.858], [1.628, 4.12, 23.534], [4.286, 9.37, 22.434], [5.725, 9.366, 23.962], [2.873, 0.627, 21.952], [1.492, 5.933, 19.802], [2.06, 5.677, 16.585], [4.018, 7.479, 18.496], [6.609, 6.983, 14.955], [2.05, 7.946, 15.718], [4.738, 1.293, 12.431], [7.316, 4.276, 15.253], [3.958, 4.231, 18.259], [4.421, 0.609, 18.248], [0.818, 1.051, 15.979], [5.298, 5.899, 18.64], [5.791, 3.462, 12.132], [4.819, 5.938, 16.528], [8.758, 5.862, 13.849], [10.011, 2.249, 16.717], [10.307, 1.673, 12.401], [6.108, 5.182, 13.195], [4.971, 8.668, 16.362], [3.184, 4.476, 14.101], [3.295, 4.13, 16.121], [2.837, 0.383, 13.207], [2.457, 10.252, 14.898], [3.971, 7.132, 12.002], [1.435, 0.012, 12.212]]}, "structure_after_r2SCAN": {"cell_angstrom": [10.5, 10.5, 29.0], "elements": "O O Si O O Si O O O O Si Si O Si O O Si Si Si O Si O O O Si Si O O O O Si Si O O O O Si O O O O O Si O Si Si O Si O O O O Si O O O O O O O O Si O Si Si Si O O Si O O O O O Hf O O O O O O Hf Hf Hf Hf O Hf Hf O O O O O O O Hf O Hf O O O O O O Hf O Hf Hf O O Hf O Hf O O O O O Hf Hf Hf O O Hf O O O Hf O O O Hf Hf O O Hf O O O O Hf Hf O O O O O O Eu O O O O Nb Nb Eu O O O Eu O O O Nb Nb O Eu O", "tags": "100111001101111001110010100101000110100000010100001100010110011111110101211221212111122111112222212112211222112221221111111122221112212212112222111111111111111111111111", "positions_angstrom": [[0.328, 3.938, 13.846], [4.109, 6.675, 7.164], [1.584, 4.051, 7.688], [6.473, 9.57, 11.882], [8.085, 6.72, 9.535], [2.744, 3.474, 10.402], [2.352, 7.379, 5.411], [8.678, 5.124, 7.305], [4.773, -0.001, 10.015], [8.98, 3.485, 9.421], [1.629, 8.667, 6.132], [4.939, 6.832, 15.56], [8.731, 8.079, 11.6], [1.701, 8.391, 9.392], [4.543, 2.542, 16.272], [1.655, 8.47, 7.758], [7.398, 9.168, 8.221], [10.029, 5.235, 14.609], [7.983, 9.489, 11.269], [3.926, 9.18, 12.285], [3.836, 0.393, 5.989], [2.869, 3.189, 7.22], [0.481, 6.525, 14.536], [0.127, 3.354, 7.523], [1.824, 3.521, 13.329], [7.943, 5.652, 5.941], [7.91, 9.407, 5.121], [0.152, 7.875, 9.827], [6.96, 10.434, 7.3], [2.675, 7.454, 10.26], [5.672, 6.67, 7.584], [6.789, 10.482, 5.68], [5.194, 10.15, 5.439], [2.229, 9.994, 9.529], [9.679, 5.547, 11.043], [5.534, 3.272, 6.346], [9.388, 7.085, 10.483], [0.074, 8.82, 5.644], [6.182, 8.06, 8.28], [6.534, 6.389, 6.253], [7.602, 4.289, 5.068], [2.514, 9.981, 5.737], [3.943, 3.288, 5.99], [3.008, 1.95, 9.854], [9.007, 8.393, 5.846], [7.054, 5.24, 14.33], [3.984, 0.674, 7.595], [2.973, 6.073, 6.158], [8.116, 2.613, 6.971], [3.692, 1.853, 5.235], [1.684, 3.59, 11.685], [1.911, 4.275, 9.272], [9.042, 3.619, 7.819], [3.614, 4.779, 5.336], [7.008, 1.477, 5.035], [5.708, 6.866, 10.849], [8.846, 6.849, 5.294], [4.1, 4.127, 11.012], [8.597, 3.123, 11.99], [8.65, 8.45, 7.445], [5.913, 5.393, 8.552], [3.451, 0.509, 9.168], [8.764, 0.247, 11.789], [8.715, 4.229, 10.846], [5.033, 10.189, 11.595], [6.652, 6.01, 9.916], [3.813, 6.968, 14.371], [7.11, 4.634, 10.695], [7.038, 2.917, 5.805], [7.821, 9.655, 9.661], [1.665, 5.462, 6.909], [10.21, 0.739, 14.396], [0.192, 5.376, 23.923], [2.06, 1.908, 13.416], [-0.164, 1.887, 18.782], [7.833, 7.117, 21.914], [5.112, 0.122, 22.109], [9.665, 4.778, 16.151], [7.877, 1.866, 23.869], [1.225, 8.99, 19.84], [0.187, 1.876, 23.928], [2.272, 7.202, 19.814], [0.218, 5.35, 17.894], [7.588, 3.673, 19.878], [7.962, 2.951, 16.705], [0.185, 8.879, 23.929], [6.585, 3.617, 23.496], [7.785, 7.022, 19.759], [8.948, 8.744, 20.275], [3.78, 5.289, 20.264], [9.18, 7.038, 18.296], [6.349, 3.858, 18.098], [7.833, 3.615, 21.911], [7.877, 8.862, 23.875], [5.112, 3.622, 22.106], [1.335, 7.127, 23.5], [-0.138, 0.124, 22.112], [7.71, 0.198, 19.856], [2.582, 7.133, 21.913], [1.879, 2.319, 15.985], [6.557, 9.174, 19.386], [7.832, 0.114, 21.916], [5.112, 7.125, 22.108], [3.771, 1.933, 20.13], [2.549, 0.238, 19.719], [-0.14, 7.127, 22.113], [3.997, 1.873, 22.395], [6.583, 7.118, 23.499], [1.322, 0.548, 18.071], [1.262, 1.839, 20.235], [1.333, 0.127, 23.503], [7.882, 5.361, 23.869], [9.248, 1.871, 22.398], [6.365, 5.329, 20.12], [5.436, 1.87, 23.923], [2.628, 8.878, 23.874], [9.212, 0.083, 18.57], [8.982, 1.94, 20.338], [2.346, 3.617, 19.84], [-0.259, 8.793, 18.474], [4.919, 8.696, 18.37], [0.213, 9.294, 16.494], [8.932, 3.563, 18.377], [5.126, 1.974, 18.156], [2.583, 3.625, 21.91], [2.633, 5.377, 23.864], [2.63, 1.88, 23.872], [9.25, 5.371, 22.397], [8.872, 5.356, 20.306], [6.237, 6.953, 18.324], [1.146, 7.29, 17.954], [9.246, 8.874, 22.401], [6.582, 0.117, 23.5], [3.748, 8.903, 20.188], [5.439, 5.371, 23.92], [4.0, 5.374, 22.392], [6.86, 1.434, 17.243], [-0.138, 3.622, 22.112], [0.97, 3.5, 18.344], [6.489, 1.835, 19.797], [1.338, 3.624, 23.498], [3.996, 8.874, 22.399], [5.435, 8.87, 23.927], [2.583, 0.131, 21.917], [1.253, 5.463, 19.787], [1.845, 5.246, 16.648], [3.732, 7.014, 18.478], [6.482, 6.574, 15.083], [1.9, 7.565, 15.744], [4.646, 1.067, 12.426], [7.138, 3.837, 15.166], [3.7, 3.742, 18.258], [4.164, 0.125, 18.248], [0.634, 0.622, 15.957], [5.029, 5.409, 18.645], [5.86, 3.186, 12.051], [4.595, 5.5, 16.508], [8.597, 5.51, 13.858], [9.738, 1.792, 16.702], [10.227, 1.565, 12.395], [5.959, 4.955, 13.165], [4.74, 8.221, 16.408], [3.02, 4.222, 14.138], [3.092, 3.737, 16.122], [2.717, 0.074, 13.179], [2.259, 9.943, 14.89], [3.916, 6.731, 11.954], [1.287, -0.266, 12.174]]}, "run_times": ["melt and quench of 2 cells with the learned potential PET-MAD, 64 runs (168 atoms): 2,501 to 6,194 s each on 4 vCPUs (AMD EPYC, Intel Xeon).", "r²SCAN relaxation in VASP, 128 runs (168 atoms): 1,434 to 18,487 s each on 16 vCPUs (AMD EPYC, Intel Xeon).", "HSE06 single point in VASP, 4 runs (168 atoms): 1,682 to 2,807 s each on 16 vCPUs (AMD EPYC, Intel Xeon)."]}